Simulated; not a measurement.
{"formula": "K3Np2PuTe6", "space_group": "C2/m", "property": "band gap", "method": {"name": "HSE06, without phonons or spin–orbit coupling", "program": "dft", "known_error": "We have no test on such magnets, and in our tests on four magnetic dioxides of actinides HSE06 missed the measured gap by 0.3 eV on average."}, "notes": ["The least direct gap is taken within one spin.", "Coordinates of k are in the reciprocal axes of the conventional cell.", "The remaining notes are on the crystal's structure and ground state.", "A partly filled 5f shell has several states in r²SCAN, and a calculation can end in one that is up to 0.1 eV per atom above the lowest, with another gap and another ranking of the magnetic orders.", "The ground state's moments on neptunium and plutonium are the spins alone, without the orbital moments that spin–orbit coupling brings. The real moments on neptunium and plutonium, and their order, may be quite different, or they may vanish.", "r²SCAN+rVV10 can choose the wrong magnetic order, or give one to a crystal that really has none."], "caution": "Some of these results are doubtful; see the notes after them.", "structure": {"cell": {"a": 7.942, "b": 13.736, "c": 8.487, "beta": 108.17}, "sites": [["K", "2a", 0, 0, 0], ["K", "4g", 0, 0.3328, 0], ["Np", "4h", 0, 0.1665, 0.5], ["Pu", "2d", 0, 0.5, 0.5], ["Te", "4i", 0.2391, 0, 0.7161], ["Te", "8j", 0.2381, 0.3337, 0.7156]], "relaxed_in": "r²SCAN+rVV10", "starting_structure": "a calculated one from the Alexandria database"}, "values": {"band_gap_eV": 1.46, "gap_type": "indirect", "valence_top_at": "Γ", "conduction_bottom_at": "zone-boundary point k = (0.5, 0.5, −0.5)", "least_direct_gap_eV": 1.85, "least_direct_gap_at": "Γ", "band_gap_with_spin_orbit_eV": null}, "ground_state": {"method": "r²SCAN+rVV10", "program": "dft", "energy_above_hull_meV_per_atom": 0, "band_gap_eV": 0.61, "band_gap_with_spin_orbit_eV": 0.45, "magnetic_order": "ferromagnetic", "kind_of_order_is_decided_in_this_method": false}, "notes_on_the_results": {"notes": ["Both edges belong to the majority spin.", "HSE06's state is the lower of two that were found with the d or f orbitals filled differently, by 1 meV per atom.", "Spin–orbit coupling, which is left out, splits the 5f bands of neptunium and plutonium, and may change this gap markedly.", "HSE06 with spin–orbit coupling isn't set up here for magnets. The change that the coupling makes in r²SCAN+rVV10 would leave a gap of 1.31 eV, but what it does to this partly filled shell there needn't hold in HSE06.", "The remaining notes are on the crystal's structure and ground state.", "A run with spin–orbit coupling can settle in several states, so it was started both afresh and from the saved density of a run without the coupling. The two ended 4 meV per Np or Pu atom apart, which is too close to rank. The values with the coupling are those of the start from the density, and the fresh start had a gap of 0.33 eV. These starts can't rule out a still lower state. Each run that read the density was on the DFT code, and its time includes a repeat of the run that saved it.", "The magnetic order is undecided, since the states that were compared may fill their orbitals differently."]}, "run_times": {"this_property": ["HSE06 single point with band energies (12 atoms, 3×3×3 k-mesh, bands at 11 k-points, spin-polarised): 68 min on 16 vCPUs (Intel Xeon).", "HSE06 single point with band energies (12 atoms, 3×3×3 k-mesh, bands at 11 k-points, spin-polarised): 14 min on 32 vCPUs (Intel Xeon).", "PBEsol+U single point, 2 runs (12 atoms, 8 k-points, spin-polarised): 45 s to 6.0 min each on 4 vCPUs (Intel Xeon).", "PBEsol+U search for the lowest filling of the orbitals (12 atoms, 8 k-points, spin-polarised, light settings): 14 min on 4 vCPUs (Intel Xeon).", "Together these used 27 vCPU-hours."]}}